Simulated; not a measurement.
{"formula": "SrNb2O6", "space_group": "P2_1/c", "property": "point defect", "of": {"defect": "Li on Sr's site"}, "method": {"name": "r²SCAN supercell at one k-point, searched from several starting structures in PBEsol, relaxed in VASP, given its energies by single points in our DFT code, corrected for its size, and set against HSE06's band edges", "program": "VASP 6.6.1 for the supercells' structures, with our DFT code for their energies, our DFT code for the band edges and the permittivity, and pydefect 0.10.1 for the correction", "known_error": "Twenty-four acceptors' levels were 0.26 eV from measured ones on average, and mostly too deep; formation energies were 0.5 eV off for Schottky and Frenkel pairs, nearly all in halides, and a like calculation of neutral oxygen vacancies was 0.8 eV off. All those tests but the oxygen vacancies' had VASP's energies for the supercells, and not our DFT code's. The cells weren't relaxed again in our DFT code, which would usually change the energies only slightly."}, "notes": ["Charges from +3 to −1 were calculated, in a supercell of 72 atoms whose images lie 9.5 Å apart. There, at one mean-value k-point, away from Γ, VASP relaxed 16 defect structures with PBEsol, and then, with r²SCAN, the best at each charge that the defect held. A relaxation stops, often at its first step in the second functional, once it is predicted to gain under 4 meV more in the first or 8 meV in the second, and that gain is counted. One that runs out of steps may have up to 50 meV left. The size correction (after Kumagai and Oba) uses a static permittivity of 16 to 51 by axis.", "The remaining notes are on the crystal's structure and ground state.", "In a wide-gap oxide of Ti, V, Nb, Ta, Mo or W, the gap in r²SCAN is typically 0 to 15% below the measured edge of absorption, by our tests."], "caution": "Some of these results are doubtful; see the notes after them.", "values": {"host_band_gap_eV": 4.53, "stable_charges": null, "transition_levels": [{"charges": "+3/+2", "above_valence_band_eV": null, "below_conduction_band_eV": null}, {"charges": "+2/+1", "above_valence_band_eV": null, "below_conduction_band_eV": null}, {"charges": "+1/-1", "above_valence_band_eV": null, "below_conduction_band_eV": null}], "formation_energy_with_fermi_level_at_valence_band_top_eV": {"+3": null, "+2": -0.06, "+1": null, "-1": 3.48}, "formation_energy_with_fermi_level_in_mid_gap_eV": 1.21, "growth_for_these_energies": {"favours_the_defect": "most", "chemical_potentials_from_elements_at_0_K_eV": {"Li": -3.24, "Sr": -6.69}, "in_equilibrium_with": ["O₂ gas at 1000 K and 1 bar", "solid LiNb₃O₈ from the Materials Project", "solid LiNbO₃ from the Materials Project"]}, "unpaired_electrons": {"+3": null, "+2": 1, "+1": 0, "-1": 0}}, "structure": {"cell": {"a": 7.717, "b": 5.601, "c": 11.046, "beta": 90.32}, "sites": [["Sr", "4e", 0.2499, 0.0352, 0.0391], ["Nb", "4e", 0.0122, 0.5258, 0.144], ["Nb", "4e", 0.4765, 0.0336, 0.3573], ["O", "4e", 0.0336, 0.7187, 0.9743], ["O", "4e", 0.0483, 0.6373, 0.712], ["O", "4e", 0.2486, 0.1408, 0.3711], ["O", "4e", 0.2508, 0.0328, 0.6462], ["O", "4e", 0.4491, 0.6421, 0.7129], ["O", "4e", 0.4668, 0.7195, 0.9743]], "relaxed_in": "r²SCAN", "starting_structure": "a measured one from the Crystallography Open Database"}, "ground_state": {"method": "r²SCAN", "program": "our DFT code", "energy_above_hull_meV_per_atom": 0, "magnetic_order": "none"}, "notes_on_the_results": {"notes": ["Aligned by the mean electrostatic potential, HSE06's valence-band top lies 0.72 eV below r²SCAN's, and its conduction-band bottom 0.30 eV above r²SCAN's, whose gap is 3.51 eV with the supercell's settings. Unless it is said below, a deep level stays put while those edges move, so its depth changes by that edge's shift.", "The formation energies and levels are from single points in our DFT code with r²SCAN, at the same k-point, on the structures that VASP relaxed: the perfect cell's and the defect's at charges of +3, +2, +1, 0 and −1, and also as the trapped hole distorts it. The elements' energies are our DFT code's too, as the chemical potentials are. The structures, the spins, the orbitals that decide which states count and the relaxation that follows a capture are VASP's. So are r²SCAN's own gap and band edges above.", "At a charge of −1, it has 3 O at 2.07 to 2.39 Å, where Sr had 8 O at 2.54 to 2.69 Å (of which 5 O are now 2.94 to 3.52 Å away), and lies 0.8 Å off the site. At a charge of +2, with one unpaired electron and 66% of the atoms' spin on one O, it has 5 O at 2.04 to 2.69 Å, where Sr had 8 O at 2.54 to 2.69 Å (of which 3 O are now 2.83 to 3.13 Å away), and lies 0.8 Å off the site, and one O atom has moved 1.9 Å towards the defect's site. At a charge of +3, it has 6 O at 1.99 to 2.85 Å, where Sr had 8 O at 2.54 to 2.69 Å (of which 2 O are now 3.01 to 3.23 Å away), and lies 0.8 Å off the site, and one O atom has moved 2.1 Å off its site.", "At a charge of +1 it or the atoms near it can rearrange, but the best such structure that was found misses being stable by 0.48 eV where it comes nearest: it has 5 O at 2.05 to 2.83 Å, where Sr had 8 O at 2.54 to 2.69 Å (of which 3 O are now 2.90 to 3.34 Å away), and lies 0.7 Å off the site, and one O atom has moved 1.4 Å off its site.", "The following capture's numbers are only for information, and aren't settled, since one of its two states is never stable. At a charge of 0 the defect can capture an electron from the conduction-band bottom, which frees 3.44 eV. The atoms then move, by 3.9 amu^½ Å in mass-weighted distance, and give 1.35 eV to phonons, so the emission peaks at 2.09 eV. Of that relaxation, 0.33 eV is the correction for the cell's size, mostly for the ions' polarisation beyond it. The motion and its forces are only those within the cell. By the forces that set off that motion, the phonons' mean energy is 52 meV, and so the Huang–Rhys factor is 26. That makes the band 0.62 eV wide at half its height in the cold, and 0.71 eV at 300 K. The two states' parabolas cross 0.81 eV up, which is the classical barrier to capture without light. Any error in HSE06's gap passes into these energies. This capture is at the level (0/−1), 1.09 eV above the valence-band top and 3.44 eV below the conduction-band bottom. That isn't among the levels above, since the state at a charge of 0 misses being stable by 0.09 eV where it comes nearest. In that state the hole traps itself. 73% of its orbital is on one O, with 7% on another O nearby. The first O's 2 bonds to Nb, of 1.88 to 2.16 Å, lengthen by between 0.01 and 0.28 Å, and its bond to Sr, of 2.54 Å, hardly changes.", "The closed shell at a charge of +1 came out unstable beside a stable open one, from whose structure it wasn't started. So a lower form or spin of it may have been missed, and its energy and levels aren't settled.", "These numbers aren't settled, and are only for information. With the Fermi level at the valence-band top, the formation energy came out at 1.60 eV at a charge of +1. Counted from the valence-band top, the runs put the level (+2/−1) at 1.18 eV.", "With the Fermi level at the valence-band top, the formation energy is 2.39 eV at a charge of 0. By these runs that charge is never stable.", "O₂ is taken as no richer than at 1000 K and 1 bar, and all else is at 0 K. With the Fermi level near enough to the valence-band top, or less than 1.05 eV below the conduction-band bottom, its energy is below zero, so it would form until it had pushed the Fermi level back.", "Places off the site weren't searched at a charge of −1, and so small an ion may lie lower at one. This Li has no valence electron left to give once the defect's charge is −1, so at +3 the further holes are on the host's atoms, some of which may have formed a new bond. Only the nearest neighbours are listed, so longer bonds may be left out. In such a compound of Nb, HSE06's gap may be too wide as well as too narrow, and the levels' depths err with it. The edges' error also passes into the formation energies of charged states, and of those with a shallow or localised carrier.", "With two or more holes, this defect may have a lower structure than the search found, since two O atoms can then bond, and not every pair was tried. So the values that this is likeliest to change aren't given, and the others are for the structures that were found.", "At one or more charges, the potentials at the distant atoms, on which the correction for the supercell's size is aligned, disagree among themselves. So that correction is unusually uncertain there, and the values that it's likeliest to spoil aren't given."]}, "run_times": {"this_property": ["Our DFT code, r²SCAN single point, 9 runs: from 21 s to 79 s (both of those: 72 atoms, 1 k-point, charged cell) on 4 vCPUs (Intel Xeon), summing to 5.7 min.", "Our DFT code, HSE06 single point (36 atoms, 18 k-points): 1.7 min on 16 vCPUs (AMD EPYC 9R45).", "Our DFT code, r²SCAN single point with band energies, 2 runs (36 atoms, 48 k-points): 35 s (bands at 4 k-points) and 85 s (bands at 12 k-points) on 4 vCPUs (Intel Xeon).", "Our DFT code, r²SCAN DFPT Γ-point phonons, permittivity and Born charges with their ground state (36 atoms, 24 k-points, further k-points of its own for the field's response): 7 s on one H100 GPU.", "pydefect, finite-size charge corrections, 27 runs: 2 to 4 s each on 4 vCPUs, summing to 63 s.", "Its runs, timed or not, include those on the perfect crystal, and any on an element, but not those behind its hull of competing phases."]}}